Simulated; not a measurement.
{"formula": "KLi3Pa4O12", "space_group": "Im-3", "property": "Bader charges", "method": {"name": "r²SCAN, with Bader's analysis of the density", "program": "our DFT code", "known_error": "In our tests on over 100 crystals, our DFT code's and VASP's mean charges of an element differed by 0.01 e in the median, and by about 0.3 e at most, in perchlorates, where our DFT code's match a calculation with all the electrons."}, "notes": ["A Bader charge is not an oxidation state: in a salt it's usually smaller, and in an alloy it also counts how the atoms share the space.", "Our own script averages the atoms' charges, and gives any maximum of the density on a bond between two like atoms of a non-metal or metalloid to those atoms.", "The values leave out spin–orbit coupling.", "The remaining notes are on the crystal's structure and ground state.", "Few compounds of Pa have been made, so a missing competing phase is likelier than usual.", "Where empty 5f levels set the gap, that in r²SCAN can be far narrower than a hybrid functional's, and we haven't tested it against measurement.", "With spin–orbit coupling a gap in r²SCAN is usually too narrow, so it needn't be nearer the real one than the gap without."], "structure": {"cell": {"a": 8.201}, "sites": [["K", "2a", 0, 0, 0], ["Li", "6b", 0, 0.5, 0.5], ["Pa", "8c", 0.25, 0.25, 0.25], ["O", "24g", 0, 0.1788, 0.3074]], "relaxed_in": "r²SCAN", "starting_structure": "a calculated one from the Alexandria database"}, "values": {"mean_charges_e": {"K": 0.82, "Li": 0.92, "Pa": 2.96, "O": -1.29}, "mean_basin_volumes_Å3": {"K": 16.2, "Li": 3.7, "Pa": 15.7, "O": 15.5}}, "ground_state": {"method": "r²SCAN", "program": "our DFT code", "energy_above_hull_meV_per_atom": 74, "magnetic_order": "none"}, "run_times": {"this_property": ["Our DFT code, r²SCAN single point with Bader charges (20 atoms, 6×6×6 k-mesh): 44 s on 4 vCPUs (Intel Xeon)."]}}